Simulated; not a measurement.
{"formula": "Cu2InTeS2", "space_group": "Cc", "property": "plasma frequency and Fermi velocity", "method": {"name": "r²SCAN", "program": "The DFT code and BoltzTraP2 26.3.1", "known_error": "In our tests on 28 metals, its plasma frequencies missed the measured ones by 13% in the median and were mostly too high, most of all in the magnets Fe and FeSn, at 1.7 and 2.6 times the measured."}, "notes": ["BoltzTraP2 interpolated the bands from 644 irreducible k-points. The sums over the Fermi surface are at 300 K, without spin–orbit coupling. The plasma frequency is Drude's, unscreened. All electrons are taken to have one mean free path λ, which isn't calculated. Correlations that make electrons heavier are left out."], "structure": {"cell": {"a": 6.939, "b": 12.001, "c": 6.816, "beta": 108.71}, "sites": [["Cu", "4a", 0, 0.1018, 0], ["Cu", "4a", 0.0025, 0.2611, 0.5423], ["In", "4a", 0.0308, 0.412, 0.0274], ["Te", "4a", 0.1101, 0.0839, 0.3921], ["S", "4a", 0.1529, 0.2433, 0.8927], ["S", "4a", 0.1519, 0.4058, 0.4177]], "relaxed_in": "r²SCAN", "starting_structure": "a calculated one from the Open Quantum Materials Database"}, "values": {"plasma_frequency_eV": 2.36, "rms_fermi_velocity_1e5_m_per_s": 3.05, "resistivity_times_mean_free_path_1e-16_ohm_m2": 29.3, "lowest_plasma_frequency_eV": 2.0, "highest_plasma_frequency_eV": 2.84, "resistivity_times_mean_free_path_along_best_axis_1e-16_ohm_m2": 20.2, "resistivity_times_mean_free_path_along_worst_axis_1e-16_ohm_m2": 40.3}, "ground_state": {"method": "r²SCAN", "program": "dft", "energy_above_hull_meV_per_atom": 31, "magnetic_order": "none"}, "notes_on_the_results": {"notes": ["The plasma frequency is 2.84 eV at 9° from c, 2.15 along b and 2.00 at 9° from the normal to the bc plane, with a root mean square of 2.36. On their own k-mesh, these sums have 0.51 states per eV and atom at the Fermi level.", "The resistivity times λ is 20.2 × 10⁻¹⁶ Ω m² at 7° from c, 35.6 along b and 40.3 at 7° from the normal to the bc plane, with a harmonic mean of 29.3."]}, "run_times": {"this_property": ["r²SCAN single point with band energies, 5 runs (12 atoms, 192 k-points): from 28 s (bands at 94 k-points) to 75 s (bands at 644 k-points) on 16 vCPUs (AMD EPYC), summing to 4.1 min.", "BoltzTraP2, band interpolation and Boltzmann transport, 3 runs (12 atoms, 5 bands): from 3 s (94 irreducible k-points) to 4 s (644 irreducible k-points) on 4 vCPUs (Intel Xeon), summing to 10 s.", "Together these used 66 vCPU-minutes."]}}